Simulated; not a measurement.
{"material": "amorphous SiO₂/largely crystalline HfO₂ with an oxide layer of 75% Te and 25% La", "family": "dipole layers between amorphous silica and largely crystalline hafnia", "design": {"dopant": "Te", "codopant": "La", "share": 25}, "added_cations_1e14_per_cm2": {"La": 1.81, "Te": 5.44}, "method": "Learned potentials made this structure. NEP89 quenched the two films, and PET-MAD relaxed them, and then, with every mass set to 25 u, melted the middle of the stack at 5000 K, held it at 3200 K for 4.5 ps, cooled it to 1400 K in 9 ps and then to 100 K, and relaxed it. r²SCAN at 500 eV (PAW, Γ point, dipole correction) then relaxed it for up to 12 steps, towards 0.12 eV/Å. Atoms tagged 0 stayed where the potentials put them, and those tagged 2 moved as one body. The undoped stacks' and crystalline oxides' values were calculated beforehand in the DFT code, with the same PAW files. A threshold shift is the vacuum step of a blank, which is the same stack with a layer of HfO₂, less this stack's.", "check_against_measurements": "This method missed its check: for six elements, differences between mean shifts were 0.32 V off, where 0.25 was allowed and predicting no change gives 0.44. That supports a large change's direction, and not its size. The other quantities are unchecked. No measured shift was compared for Te.", "limits": "There is no silicon channel, gate metal or fixed charge, and the layer was put at the interface by hand. The potentials have no explicit long-range electrostatics. PET-MAD's energies favour large dipoles more than r²SCAN's do, so it probably exaggerates differences between layers. The slab's free faces can set its gap. The melt's height is fixed by an assumed volume for each oxide, which the added thickness mostly repeats.", "note": "This is one small glass. Its step scatters from glass to glass by 0.6 to 1.2 V, depending on the layer, so only the mean of many is a prediction. A state's shares are as the DFT code divides it among the atoms, and another division would give other shares.", "zero_of_the_shifts": "The blank only adds HfO₂ to HfO₂, which should shift nothing, yet its vacuum step lies 0.26 ± 0.05 V from that of the stack with no layer, for an unknown cause. So the zero of these shifts is unsure by about that much, and those from the blank were mostly more negative than the measured ones.", "threshold_shift_of_all_cells_V": {"mean": -0.716, "standard_error": 0.081, "cells": 128, "mean_from_the_stack_with_no_layer": -0.451}, "r2SCAN": {"vacuum_step_hafnia_less_silica_eV": -0.63, "slab_gap_eV": 3.262, "highest_filled_state_shares": {"Si": 0.0, "O": 0.76, "Hf": 0.04, "Te": 0.19, "La": 0.0}, "lowest_empty_state_shares": {"Si": 0.01, "O": 0.46, "Hf": 0.04, "Te": 0.48, "La": 0.02}, "threshold_shift_V": -0.85, "largest_force_left_eV_per_angstrom": 0.115, "dopants": {"La": {"effective_coordination_number": 5.35, "oxygen_bond_angstrom": 2.444, "share_of_its_oxygens_on_Si": 0.2, "share_of_its_oxygens_on_Hf": 0.4}, "Te": {"effective_coordination_number": 3.17, "oxygen_bond_angstrom": 1.922, "share_of_its_oxygens_on_Si": 0.28, "share_of_its_oxygens_on_Hf": 0.28}}, "Si_O_Si_bridges": 45, "oxygens_on_one_Si": 6, "O_O_bonds": 0}, "structure_from_the_learned_potentials": {"cell_angstrom": [10.5, 10.5, 30.0], "elements": "Si O Si O O O O O O Si O O Si O O O Si O O O Si O O O Si O O O O O Si O Si Si Si Si Si Si O O O O O Si Si O O O Si O O Si O Si Si O O Si O Si O O O O Si O O O O O Si O O Hf O O O O O O O O Hf Hf O Hf O O Hf O O O O O O O O O Hf Hf Hf Hf Hf Hf Hf O Hf O O O O O Hf Hf Hf Hf O O O Hf O O O Hf O O O Hf O O O O O Hf Hf O O O O Hf O Hf O O O O O Te O Te Te O O O O Te O La Te La O O O O O O Te", "tags": "00101001100001000111111100000101000011100011011011010110011001000110111021122122111211212121211222121211122111121121221122221122221212211212122111111111111111111111111", "positions_angstrom": [[4.132, 8.754, 5.926], [2.688, 8.373, 5.224], [9.703, 9.075, 12.262], [7.721, 10.191, 6.287], [8.12, 8.588, 12.18], [3.812, 10.216, 6.533], [1.936, 1.716, 6.044], [4.337, 2.467, 10.249], [4.118, 9.459, 12.18], [5.612, 3.394, 6.638], [0.353, 2.418, 8.134], [10.269, 0.332, 6.64], [8.254, 7.881, 8.461], [9.595, 2.531, 10.336], [8.756, 3.938, 7.896], [3.432, 5.638, 8.344], [9.342, 2.672, 8.727], [2.291, 1.158, 10.835], [5.161, 1.702, 20.571], [6.879, 2.505, 10.444], [4.415, 8.942, 10.657], [5.516, 4.744, 10.587], [8.377, 1.684, 12.477], [1.367, 6.323, 9.948], [0.407, 1.832, 6.596], [3.043, 1.366, 8.313], [9.001, 9.326, 8.444], [4.945, 4.82, 6.214], [0.233, 7.231, 5.545], [0.171, 7.911, 11.678], [9.237, 6.753, 5.984], [3.417, 7.923, 9.878], [8.638, 3.799, 6.269], [2.546, 6.866, 8.969], [3.883, 5.871, 6.789], [1.753, 7.31, 6.071], [1.115, 6.616, 11.527], [6.898, 2.223, 12.047], [4.433, 10.323, 9.806], [9.83, 2.774, 5.768], [2.514, 5.866, 5.894], [5.71, 3.415, 8.242], [0.553, 1.879, 12.509], [2.182, 1.94, 12.263], [7.04, 8.724, 6.068], [6.641, 3.676, 12.749], [9.937, 9.424, 13.803], [8.46, 1.379, 8.249], [5.612, 3.322, 9.819], [9.848, 10.397, 11.286], [4.424, 7.41, 6.814], [7.217, 7.594, 11.264], [5.634, 8.903, 5.264], [5.862, 5.008, 12.161], [9.756, 1.487, 11.578], [9.16, 6.843, 7.607], [8.917, 5.226, 5.556], [3.529, 1.159, 9.798], [8.069, 7.248, 9.926], [3.354, 1.25, 6.745], [6.888, 8.104, 7.589], [0.687, 5.322, 12.428], [7.098, 3.296, 5.972], [4.581, 2.198, 6.233], [8.854, 0.055, 7.399], [3.199, 1.144, 13.268], [5.779, 1.128, 12.446], [1.863, 7.658, 7.691], [6.861, 6.29, 12.162], [5.884, 8.296, 10.717], [4.561, 0.229, 13.114], [8.114, 7.74, 5.321], [9.091, 1.562, 24.722], [6.351, 8.591, 18.686], [7.985, 5.016, 21.121], [6.282, 1.56, 24.772], [9.092, 5.064, 24.72], [6.34, 8.949, 16.696], [1.352, 3.311, 22.96], [3.848, 8.56, 24.723], [4.204, 5.602, 16.243], [2.85, 3.311, 19.129], [8.866, 10.16, 20.586], [10.386, 10.309, 24.349], [5.652, 3.589, 17.742], [4.161, 3.439, 20.711], [3.842, 1.567, 24.718], [8.231, 2.915, 18.674], [7.72, 1.562, 23.249], [8.184, 1.551, 21.105], [3.883, 6.81, 22.763], [9.409, 1.37, 15.46], [9.098, 8.563, 24.722], [5.229, 8.628, 20.545], [1.662, 5.266, 17.496], [3.839, 5.064, 24.724], [6.281, 5.06, 24.773], [3.877, 3.318, 22.763], [4.631, 10.104, 16.494], [5.136, 6.811, 24.349], [4.09, 6.889, 20.535], [2.471, 5.062, 23.247], [8.9, 3.335, 20.529], [8.782, 6.839, 20.574], [1.358, 8.848, 19.602], [6.602, 3.311, 22.959], [10.389, 6.811, 24.344], [3.467, 1.274, 16.318], [7.691, 10.205, 18.988], [5.1, 5.157, 20.511], [2.319, 6.87, 19.372], [9.128, 3.31, 22.765], [1.438, 4.925, 19.442], [3.0, 6.899, 17.284], [7.719, 5.062, 23.248], [4.175, 10.427, 20.519], [9.131, 10.31, 22.765], [1.033, 5.062, 24.77], [4.585, 5.23, 13.112], [1.508, 1.634, 19.495], [1.032, 1.56, 24.776], [6.288, 8.563, 24.774], [6.606, 10.31, 22.957], [5.132, 3.312, 24.347], [7.863, 7.216, 18.845], [10.048, 5.652, 19.45], [6.607, 6.812, 22.962], [5.139, 10.31, 24.347], [1.356, 10.312, 22.96], [3.882, 10.308, 22.766], [10.184, 8.336, 20.501], [9.132, 6.813, 22.763], [2.609, 10.42, 19.164], [2.475, 8.562, 23.249], [2.468, 1.562, 23.25], [5.027, 10.271, 18.529], [2.6, 5.027, 21.134], [1.358, 6.813, 22.955], [4.64, 7.234, 18.494], [10.382, 3.31, 24.349], [2.666, 1.57, 21.158], [7.724, 8.562, 23.25], [1.039, 8.56, 24.772], [2.707, 8.66, 21.117], [2.636, 6.741, 12.221], [7.121, 5.826, 16.484], [1.09, 7.085, 15.384], [9.924, 3.013, 14.779], [0.342, 3.208, 20.155], [2.522, 2.888, 16.581], [6.65, 1.836, 18.325], [9.384, 8.587, 16.274], [7.774, 8.543, 21.178], [0.123, 0.193, 19.745], [1.114, 8.26, 17.675], [5.808, 4.598, 16.093], [2.669, 3.5, 12.23], [9.39, 6.254, 17.108], [0.724, 8.868, 15.773], [7.881, 10.101, 15.204], [6.689, 1.24, 16.531], [1.404, 2.907, 14.949], [9.576, 4.164, 16.184], [5.207, 10.243, 14.503], [3.349, 8.648, 16.333], [1.148, 2.053, 17.527], [2.572, 5.124, 13.299]]}, "structure_after_r2SCAN": {"cell_angstrom": [10.5, 10.5, 30.0], "elements": "Si O Si O O O O O O Si O O Si O O O Si O O O Si O O O Si O O O O O Si O Si Si Si Si Si Si O O O O O Si Si O O O Si O O Si O Si Si O O Si O Si O O O O Si O O O O O Si O O Hf O O O O O O O O Hf Hf O Hf O O Hf O O O O O O O O O Hf Hf Hf Hf Hf Hf Hf O Hf O O O O O Hf Hf Hf Hf O O O Hf O O O Hf O O O Hf O O O O O Hf Hf O O O O Hf O Hf O O O O O Te O Te Te O O O O Te O La Te La O O O O O O Te", "tags": "00101001100001000111111100000101000011100011011011010110011001000110111021122122111211212121211222121211122111121121221122221122221212211212122111111111111111111111111", "positions_angstrom": [[4.132, 8.754, 5.926], [2.688, 8.373, 5.224], [9.624, 9.127, 12.272], [7.721, 10.191, 6.287], [8.066, 8.602, 12.159], [3.812, 10.216, 6.533], [1.936, 1.716, 6.044], [4.254, 2.533, 10.248], [4.03, 9.481, 12.22], [5.612, 3.394, 6.638], [0.353, 2.418, 8.134], [10.269, 0.332, 6.64], [8.254, 7.881, 8.461], [9.535, 2.563, 10.337], [8.756, 3.938, 7.896], [3.432, 5.638, 8.344], [9.342, 2.672, 8.727], [2.192, 1.233, 10.813], [4.733, 1.889, 20.644], [6.787, 2.492, 10.459], [4.355, 8.974, 10.694], [5.486, 4.777, 10.56], [8.278, 1.721, 12.48], [1.35, 6.363, 9.949], [0.407, 1.832, 6.596], [3.043, 1.366, 8.313], [9.001, 9.326, 8.444], [4.945, 4.82, 6.214], [0.233, 7.231, 5.545], [0.12, 7.985, 11.674], [9.237, 6.753, 5.984], [3.402, 7.942, 9.872], [8.638, 3.799, 6.269], [2.546, 6.866, 8.969], [3.883, 5.871, 6.789], [1.753, 7.31, 6.071], [1.053, 6.682, 11.521], [6.792, 2.24, 12.063], [4.368, 10.373, 9.875], [9.83, 2.774, 5.768], [2.514, 5.866, 5.894], [5.71, 3.415, 8.242], [0.448, 1.937, 12.517], [2.066, 2.011, 12.245], [7.04, 8.724, 6.068], [6.525, 3.697, 12.75], [9.825, 9.506, 13.808], [8.46, 1.379, 8.249], [5.558, 3.344, 9.816], [9.759, 10.444, 11.283], [4.424, 7.41, 6.814], [7.16, 7.61, 11.262], [5.634, 8.903, 5.264], [5.778, 5.04, 12.146], [9.66, 1.527, 11.593], [9.16, 6.843, 7.607], [8.917, 5.226, 5.556], [3.463, 1.208, 9.821], [8.005, 7.255, 9.918], [3.354, 1.25, 6.745], [6.888, 8.104, 7.589], [0.611, 5.385, 12.41], [7.098, 3.296, 5.972], [4.581, 2.198, 6.233], [8.854, 0.055, 7.399], [3.076, 1.209, 13.247], [5.689, 1.138, 12.492], [1.863, 7.658, 7.691], [6.795, 6.311, 12.165], [5.827, 8.338, 10.751], [4.427, 0.281, 13.141], [8.114, 7.74, 5.321], [8.655, 1.784, 24.756], [5.982, 8.781, 18.802], [7.596, 5.238, 21.149], [5.846, 1.782, 24.806], [8.656, 5.286, 24.754], [6.03, 9.14, 16.803], [0.916, 3.533, 22.994], [3.411, 8.782, 24.757], [3.919, 5.815, 16.267], [2.46, 3.5, 19.156], [8.482, 10.381, 20.634], [9.95, 10.531, 24.383], [5.331, 3.798, 17.768], [3.738, 3.622, 20.76], [3.406, 1.789, 24.752], [7.862, 3.076, 18.718], [7.283, 1.784, 23.283], [7.787, 1.772, 21.147], [3.447, 7.032, 22.797], [9.119, 1.538, 15.465], [8.662, 8.785, 24.756], [4.807, 8.828, 20.634], [1.333, 5.459, 17.523], [3.403, 5.286, 24.758], [5.845, 5.282, 24.807], [3.441, 3.54, 22.797], [4.319, 10.288, 16.562], [4.7, 7.033, 24.383], [3.678, 7.08, 20.594], [2.034, 5.284, 23.281], [8.509, 3.551, 20.579], [8.406, 7.053, 20.596], [0.956, 9.049, 19.606], [6.166, 3.533, 22.993], [9.953, 7.033, 24.378], [3.169, 1.465, 16.345], [7.297, 10.465, 19.041], [4.676, 5.344, 20.578], [1.956, 7.078, 19.387], [8.692, 3.532, 22.799], [1.063, 5.124, 19.457], [2.676, 7.086, 17.315], [7.283, 5.284, 23.282], [3.747, 10.617, 20.576], [8.695, 10.532, 22.799], [0.596, 5.284, 24.804], [4.478, 5.278, 13.057], [1.093, 1.827, 19.507], [0.596, 1.782, 24.81], [5.852, 8.785, 24.808], [6.169, 10.532, 22.991], [4.695, 3.534, 24.381], [7.514, 7.422, 18.855], [9.685, 5.874, 19.479], [6.171, 7.034, 22.996], [4.703, 10.532, 24.381], [0.919, 10.534, 22.994], [3.446, 10.53, 22.8], [9.794, 8.558, 20.549], [8.696, 7.035, 22.796], [2.207, 10.62, 19.19], [2.038, 8.784, 23.283], [2.032, 1.784, 23.284], [4.633, 10.443, 18.592], [2.171, 5.247, 21.167], [0.922, 7.035, 22.989], [4.301, 7.422, 18.564], [9.946, 3.532, 24.383], [2.224, 1.792, 21.187], [7.287, 8.784, 23.284], [0.602, 8.782, 24.806], [2.27, 8.872, 21.151], [2.557, 6.805, 12.238], [6.832, 5.95, 16.438], [0.849, 7.262, 15.382], [9.673, 3.172, 14.802], [-0.064, 3.411, 20.165], [2.219, 3.062, 16.62], [6.293, 2.017, 18.391], [9.08, 8.716, 16.213], [7.36, 8.759, 21.178], [-0.282, 0.393, 19.753], [0.736, 8.434, 17.678], [5.48, 4.756, 16.115], [2.557, 3.566, 12.214], [9.066, 6.424, 17.128], [0.429, 9.027, 15.748], [7.571, 10.274, 15.318], [6.353, 1.416, 16.607], [1.139, 3.049, 14.974], [9.35, 4.31, 16.203], [4.997, 10.352, 14.575], [3.038, 8.84, 16.388], [0.826, 2.233, 17.525], [2.466, 5.182, 13.287]]}, "run_times": ["melt and quench of 2 cells with the learned potential PET-MAD, 64 runs (167 atoms): 2,096 to 5,328 s each on 4 vCPUs (AMD EPYC, Intel Xeon).", "r²SCAN relaxation, 128 runs (167 atoms): 142 to 1,165 s each on 16 vCPUs (AMD EPYC, Intel Xeon).", "HSE06 single point, 4 runs (167 atoms): 651 to 1,505 s each on 16 vCPUs (AMD EPYC, Intel Xeon)."]}